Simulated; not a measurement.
{"formula": "Sr3LaRhO6", "space_group": "R-3c", "property": "relaxed structure and formation energy", "method": {"name": "r²SCAN", "program": "dft", "known_error": "On oxides and halides in our tests, it missed measured formation enthalpies by 0.07 eV per atom and volumes by 1% on average. Its competing phases and elements may have used any of our builds. Put on one zero, their energies agreed within 0.13 meV per atom in nine of ten, but about one magnetic run in fifty ended in another state."}, "notes": ["A learned potential took the relaxation's first steps, and DFT finished it. No distortion of lower symmetry was looked for, except any that an order of spins or orbitals brings, so the crystal may be unstable against one.", "The hull is built from a list of measured and predicted phases of these elements, in the same method. Most of those were relaxed by a learned potential and then loosely by DFT, which in a few left the potential's cell as it was.", "In our tests the cohesive energies of 22 transition metals missed by 0.4 eV per atom on average, and a compound carries its elements' errors in proportion.", "The formation energy is relative to fcc Sr (ferromagnetic in r²SCAN, unlike the real metal; the moments lower that metal by about 8 meV per Sr atom), double hcp La, fcc Rh and O₂ molecules.", "Our list of phases has no other structure of this formula, so none was compared.", "In our tests on compounds of Rh, Ir, Pd, Pt or Au with oxygen or a halogen, the gap in r²SCAN was typically 30 to 50% narrower than HSE06's, which may itself be too wide."], "values": {"formation_energy_eV_per_atom": -2.732, "energy_above_hull_meV_per_atom": 0, "cohesive_energy_eV_per_atom": 5.62, "band_gap_eV": 2.3, "gap_is_direct": false, "least_direct_gap_eV": 2.35, "density_g_per_cm3": 6.11, "volume_Å3_per_atom": 14.83, "magnetic_order": "none", "dimensions_of_bonding": 3, "is_polar": false, "nearest_neighbours_Å": {"Rh–O": 2.1, "La–O": 2.41, "Sr–O": 2.6}, "neighbours": {"Sr": "8 O at 2.60 to 2.75 Å", "La": "6 O at 2.41 Å [distorted LaO₆ trigonal prism]", "Rh": "6 O at 2.10 Å [RhO₆ octahedron]", "O": "1 Rh at 2.10 Å, 1 La at 2.41 Å and 4 Sr at 2.60 to 2.75 Å"}, "shortest_distances_of_other_pairs_Å": {"La–Rh": 2.92, "Sr–Rh": 3.26, "Sr–La": 3.65, "Sr–Sr": 3.67}, "lowest_mixture_of_other_formulas": [{"formula": "Sr4RhO6", "space_group": "R-3c", "share_of_atoms": 0.75, "formation_energy_eV_per_atom": -2.512, "structure_is_from": "the Materials Project"}, {"formula": "La2O3", "space_group": "P-3m1", "share_of_atoms": 0.227, "formation_energy_eV_per_atom": -3.683, "structure_is_from": "the Materials Project"}, {"formula": "Rh", "share_of_atoms": 0.023}], "energy_above_that_mixture_meV_per_atom": -12}, "structure": {"cell": {"a": 9.831, "c": 11.695}, "sites": [["Sr", "18e", 0.3714, 0, 0.25], ["La", "6a", 0, 0, 0.25], ["Rh", "6b", 0, 0, 0], ["O", "36f", 0.0263, 0.1853, 0.395]], "relaxed_in": "r²SCAN", "before_relaxation": {"source": "a guess, made by putting other elements into another crystal's structure, and relaxing or resizing it with learned potentials", "space_group": "R-3c", "cell": {"a": 9.845, "c": 11.623}, "sites": [["Sr", "18e", 0.3699, 0, 0.25], ["La", "6a", 0, 0, 0.25], ["Rh", "6b", 0, 0, 0], ["O", "36f", 0.0256, 0.1854, 0.395]]}}, "notes_on_the_results": {"notes": ["Through its 8 O, Sr shares faces with 4 Sr and 2 Rh, edges with 4 Sr and 3 La, and corners with 4 Sr, 2 La and 2 Rh. Through its 6 O, La shares faces with 2 Rh, edges with 9 Sr, and corners with 6 Sr. Through its 6 O, Rh shares faces with 6 Sr and 2 La, and corners with 6 Sr.", "The relaxed crystal is itself among the listed phases, one built by analogy with a form of Sr₃SmRhO₆.", "No moments survive from a start with parallel spins.", "The band gap is indirect, from the zone-boundary point k = (0.5, 0.5, 0) to a point near k = (0.48, 0.05, 0.25). The least direct gap lies at the zone-boundary point k = (0.5, 0.5, 0). Here k is in the reciprocal axes of the conventional cell."]}, "run_times": {"relaxation_and_ground_state": ["The learned potential PET-MAD, first guess at the structure, which DFT may not use (22 atoms): 14 s on 4 vCPUs (AMD EPYC).", "r²SCAN single point, 2 runs (22 atoms): 18 s (128 k-points) and 21 s (32 k-points, spin-polarised) on 4 vCPUs (AMD EPYC).", "r²SCAN relaxation (22 atoms, 32 k-points, 5 steps): 15 s on 4 vCPUs (AMD EPYC).", "r²SCAN single point with band energies, 2 runs (22 atoms, 32 k-points): 9 s (bands at 30 k-points) and 10 s (bands at 43 k-points) on 16 vCPUs (AMD EPYC).", "r²SCAN single point with band energies (22 atoms, 32 k-points, bands at 19 k-points): 18 s on 4 vCPUs (AMD EPYC).", "Together these used 11 vCPU-minutes."]}}